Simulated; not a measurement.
{"formula": "Mo3Rh5", "space_group": "Cmmm", "property": "Bader charges", "method": {"name": "r²SCAN, with Bader's analysis of the density", "program": "our DFT code", "known_error": "In our tests on over 100 crystals, our DFT code's and VASP's mean charges of an element differed by 0.01 e in the median, and by about 0.3 e at most, in perchlorates, where our DFT code's match a calculation with all the electrons."}, "notes": ["Sites are numbered by element in the order of the structure's list, and are given only where an element's atoms differ by 0.05 e or more.", "A Bader charge is not an oxidation state: in a salt it's usually smaller, and in an alloy it also counts how the atoms share the space.", "Our own script averages the atoms' charges, and gives any maximum of the density on a bond between two like atoms of a non-metal or metalloid to those atoms.", "Electrons between the atoms, as in an electride, count as an atom's unless the density has a maximum there."], "structure": {"cell": {"a": 7.678, "b": 7.768, "c": 3.833}, "sites": [["Mo", "2a", 0, 0, 0], ["Mo", "4h", 0.251, 0, 0.5], ["Rh", "2b", 0.5, 0, 0], ["Rh", "4e", 0.25, 0.25, 0], ["Rh", "4j", 0, 0.2469, 0.5]], "relaxed_in": "r²SCAN", "starting_structure": "a calculated one from the Alexandria database"}, "values": {"mean_charges_e": {"Mo": 0.78, "Rh": -0.47}, "charges_of_unlike_sites_e": {"Mo1": 0.63, "Mo2": 0.86, "Rh1": -0.32, "Rh2": -0.5, "Rh3": -0.51}, "mean_basin_volumes_Å3": {"Mo": 13.1, "Rh": 15.0}}, "ground_state": {"method": "r²SCAN", "program": "our DFT code", "energy_above_hull_meV_per_atom": 71, "magnetic_order": "none"}, "run_times": {"this_property": ["Our DFT code, r²SCAN single point with Bader charges (8 atoms, 800 k-points): 36 s on 4 vCPUs (Intel Xeon)."]}}